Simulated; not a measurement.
{"formula": "Sr2CoMoO6", "space_group": "P2_1/c", "property": "orbital make-up of the electronic states", "method": {"name": "r²SCAN+U (U = 2.3 eV on Co and 2.7 eV on Mo), with Löwdin's projections of the states", "program": "our DFT code", "known_error": "In our tests on eleven compounds of Cr to Ni, VASP's U, which acts on other orbitals than our DFT code's, gave the d states 1 to 9 points more of the valence edge, in one made the lowest empty state another band's, and moved the d states' centre up by up to 0.4 eV and the anion's p down by up to 0.6 in the five where those were compared, while another choice of orbitals often changes a share by 10 to 60% of itself."}, "notes": ["Our DFT code projects the states on free atoms' orbitals, made orthogonal by Löwdin's method, and our own script averages over energy, so counts and shares are approximate.", "A shell's centre is the mean energy of the middle 80% of its filled states, over all its element's atoms, and its marks are the means around their 10% and 90% points. Its count includes its share of the bonds, so a formally empty shell has one too.", "What a shell has below the lowest energy that is counted, as in the 2s bands of N, O and F, is left out, so its count can be short.", "Energies are from the valence-band top, and states are counted down to −12 eV. A shell may have gaps between its marks, so its centre is a mean and needn't be a level. Weight in a distant band can pull a mark far out, and the centre too.", "The U lowers the filled states of the shell that it acts on and raises the empty ones, so these figures depend on its size.", "The shares of the highest filled and the lowest empty state are means over any states that are degenerate with them. Those within 0.3 eV can differ, since a flatter band nearby can outweigh that state.", "The rest of the states lies in shells that aren't named, such as most elements' outer s, or in no orbital, as between the atoms. Most metals' empty p shells aren't projected on, so their neighbours' counts and shares take in part of that weight.", "The empty d shell of Sr is projected on for the shares, and not for the counts.", "The d shell of Sr is wide enough to take in part of the neighbours' states, so its weight in the filled states can be too high.", "The remaining notes are on the crystal's structure and ground state.", "In our tests on oxides, the gap in r²SCAN with a U missed measured ones by 0.5 eV on average, and was about as often too wide as too narrow.", "r²SCAN+U can choose the wrong magnetic order, or give one to a crystal that really has none."], "caution": "The crystal's structure or ground state is in some doubt; see the notes after the results.", "values": {"filled_shells": {"Co 3d": {"electrons_per_atom": 7.1, "centre_eV": -2.6, "lower_mark_eV": -5.4, "upper_mark_eV": -0.2}, "Mo 4d": {"electrons_per_atom": 3.3, "centre_eV": -4.93, "lower_mark_eV": -6.0, "upper_mark_eV": -3.2}, "O 2p": {"electrons_per_atom": 5.1, "centre_eV": -2.88, "lower_mark_eV": -5.4, "upper_mark_eV": -1.0}}, "shares_within_0.3_eV_of_the_valence_band_top_percent": {"Co 3d": 64, "O 2p": 33, "Mo 4d": 1, "Sr 4d": 1, "the rest": 1}, "shares_within_0.3_eV_of_the_conduction_band_bottom_percent": {"Mo 4d": 56, "O 2p": 23, "Co 3d": 11, "Sr 4d": 5, "the rest": 5}, "shares_of_the_highest_filled_state_percent": {"Co 3d": 62, "O 2p": 35, "Sr 4d": 1, "the rest": 1}, "shares_of_the_lowest_empty_state_percent": {"Mo 4d": 54, "O 2p": 20, "Co 3d": 17, "Sr 4d": 5, "the rest": 4}}, "structure": {"cell": {"a": 5.606, "b": 5.596, "c": 9.7, "beta": 125.42}, "sites": [["Sr", "4e", 0.247, 0.0193, 0.7499], ["Co", "2a", 0, 0, 0], ["Mo", "2d", 0.5, 0, 0.5], ["O", "4e", 0.2125, 0.2175, 0.4742], ["O", "4e", 0.2574, 0.7367, 0.4725], ["O", "4e", 0.3115, 0.007, 0.2604]], "relaxed_in": "r²SCAN+U (U = 2.3 eV on Co and 2.7 eV on Mo)", "starting_structure": "a calculated one from the Alexandria database"}, "ground_state": {"method": "r²SCAN+U", "program": "our DFT code", "energy_above_hull_meV_per_atom": 0, "magnetic_order": "antiferromagnetic"}, "notes_on_the_results": {"notes": ["The remaining notes are on the crystal's structure and ground state.", "The electrons with a U may settle in several states, and this is the lowest that a search found in this cell."]}, "run_times": {"this_property": ["Our DFT code, r²SCAN+U single point with density of states, 2 runs (40 atoms, 45 k-points, 360-point k-mesh for the density of states, spin-polarised): 4.4 to 9.2 min each on 16 vCPUs (AMD EPYC).", "Of these, the runs added for the analysis of the shells (methods run: r²SCAN+U) used 2.5 vCPU-hours.", "Of these, the runs added for the analysis of the band edges (methods run: r²SCAN+U) used 70 vCPU-minutes.", "A calculation may also rest on runs that weren't added for it."]}}